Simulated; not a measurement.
{"formula": "Sr8Mg2Au", "space_group": "C2/m", "property": "relaxed structure and formation energy", "method": {"name": "r²SCAN", "program": "dft", "known_error": "On alloys and other crystals with few anions or none in our tests, it missed measured formation enthalpies by 0.05 eV per atom and volumes by 1.5% on average. Its competing phases and elements may have used any of our builds. Put on one zero, their energies agreed within 0.13 meV per atom in nine of ten, but about one magnetic run in fifty ended in another state."}, "notes": ["The values with spin–orbit coupling rest on a further run, with no atom moved and the spins started along c. All the others leave it out.", "The hull is built from a list of measured and predicted phases of these elements, in the same method. Most of those were relaxed by a learned potential and then loosely by DFT, which in a few left the potential's cell as it was.", "In our tests the cohesive energies of 22 transition metals missed by 0.4 eV per atom on average, and a compound carries its elements' errors in proportion.", "The states at the Fermi level are averaged over about 0.1 eV.", "A label such as Sr1 counts that element's sites, in the structure's order.", "The formation energy is relative to fcc Sr (ferromagnetic in r²SCAN, unlike the real metal; the moments lower that metal by about 8 meV per Sr atom), hcp Mg and fcc Au.", "Our list of phases has no other structure of this formula, so none was compared."], "caution": "Some of these results are doubtful; see the notes after them.", "values": {"formation_energy_eV_per_atom": -0.13, "energy_above_hull_meV_per_atom": 64, "cohesive_energy_eV_per_atom": 2.06, "band_gap_eV": 0.0, "states_at_fermi_level_per_eV_per_atom": 0.99, "unenhanced_sommerfeld_coefficient_mJ_per_K2_per_mol_of_atoms": 2.33, "density_g_per_cm3": 3.33, "volume_Å3_per_atom": 42.9, "magnetic_order": "ferromagnetic", "kind_of_order_is_decided_in_this_method": false, "net_moment_μB_per_formula_unit": 0.73, "formation_energy_with_spin_orbit_eV_per_atom": -0.132, "band_gap_with_spin_orbit_eV": 0.0, "dimensions_of_bonding": 3, "is_polar": false, "nearest_neighbours_Å": {"Sr–Au": 3.15, "Sr–Mg": 3.57}, "neighbours": {"Sr1": "1 Au at 3.23 Å, 7 Sr at 3.85 to 4.21 Å and 2 Mg at 3.96 Å", "Sr2": "1 Au at 3.15 Å, 3 Mg (1 at 3.70 and 2 at 3.74 Å) and 7 Sr at 3.95 to 4.11 Å", "Sr3": "3 Mg (1 at 3.59 and 2 at 3.82 Å) and 10 Sr at 3.97 to 4.64 Å [1 more Mg at 4.33 Å]", "Sr4": "2 Au at 3.54 Å, 1 Mg at 3.57 Å and 10 Sr at 3.67 to 4.75 Å", "Mg": "9 Sr at 3.57 to 3.96 Å", "Au": "8 Sr (2 at 3.15, 2 at 3.23 and 4 at 3.54 Å) [cube]"}, "lowest_mixture_of_other_formulas": [{"formula": "Sr", "share_of_atoms": 0.409}, {"formula": "Sr5Au2", "space_group": "C2/c", "share_of_atoms": 0.318, "formation_energy_eV_per_atom": -0.513, "structure_is_by_analogy": true}, {"formula": "SrMg2", "space_group": "P6_3/mmc", "share_of_atoms": 0.273, "formation_energy_eV_per_atom": -0.111, "structure_is_from": "the Materials Project"}], "energy_above_that_mixture_meV_per_atom": 64}, "structure": {"cell": {"a": 20.89, "b": 6.063, "c": 7.846, "beta": 108.27}, "sites": [["Sr", "4i", 0.0911, 0, 0.4172], ["Sr", "4i", 0.1451, 0, 0.9564], ["Sr", "4i", 0.2906, 0, 0.7062], ["Sr", "4i", 0.4797, 0, 0.2114], ["Mg", "4i", 0.3182, 0, 0.277], ["Au", "2a", 0, 0, 0]], "relaxed_in": "r²SCAN", "before_relaxation": {"source": "a calculated one from the Alexandria database", "space_group": "C2/m", "cell": {"a": 21.019, "b": 5.967, "c": 7.841, "beta": 107.15}, "sites": [["Sr", "4i", 0.0921, 0, 0.4265], ["Sr", "4i", 0.1475, 0, 0.9629], ["Sr", "4i", 0.2899, 0, 0.7002], ["Sr", "4i", 0.4778, 0, 0.2125], ["Mg", "4i", 0.3161, 0, 0.269], ["Au", "2a", 0, 0, 0]]}}, "notes_on_the_results": {"notes": ["DFT reaches this structure both by itself and after a learned potential has taken the relaxation's first steps. No distortion of lower symmetry was looked for, except any that an order of spins or orbitals brings, so the crystal may be unstable against one.", "The magnetic order is undecided, since no order with opposed spins was tried. DFT often gives a metal weak moments that the real one lacks, so this one's may not be real.", "Its states at the Fermi level have no value with spin–orbit coupling, since the ground state and the further runs with it and without it don't all have the same net moment, which may or may not be the coupling's doing."]}, "run_times": {"relaxation_and_ground_state": ["The learned potential PET-MAD, first guess at the structure, which DFT may not use (11 atoms): 10 s on 4 vCPUs (AMD EPYC).", "r²SCAN single point, 3 runs (11 atoms): from 16 s (72 k-points, light settings) to 44 s (24 k-points, spin-polarised) on 4 vCPUs (AMD EPYC), summing to 1.7 min.", "r²SCAN single point, 2 runs (11 atoms, 72 k-points, spin-polarised, light settings): 16 to 23 s each on 16 vCPUs (AMD EPYC).", "r²SCAN relaxation, 3 runs (11 atoms, spin-polarised): from 24 s (36 k-points, 3 steps) to 2.1 min (200 k-points, 5 steps) on 16 vCPUs (AMD EPYC), summing to 4.4 min.", "r²SCAN single point with band energies (11 atoms, 200 k-points, bands at 156 k-points, spin-polarised): 87 s on 16 vCPUs (AMD EPYC).", "r²SCAN single point with density of states (11 atoms, 48 k-points, 384-point k-mesh for the density of states, spin-polarised): 37 s on 16 vCPUs (AMD EPYC).", "r²SCAN+SOC single point with density of states (11 atoms, 48 k-points, 384-point k-mesh for the density of states): 2.4 min on 16 vCPUs (AMD EPYC).", "Together these used 2.7 vCPU-hours."]}}